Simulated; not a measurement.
{"formula": "VCr14Fe", "space_group": "Cmmm", "property": "relaxed structure and formation energy", "method": {"name": "r²SCAN", "program": "dft", "known_error": "On magnetic metals in our tests, it missed measured formation enthalpies by 0.08 eV per atom and volumes by 2% on average. Its competing phases and elements may have used any of our builds. Put on one zero, their energies agreed within 0.13 meV per atom in nine of ten, but about one magnetic run in fifty ended in another state."}, "notes": ["A learned potential took the relaxation's first steps, and DFT finished it. No distortion of lower symmetry was looked for, except any that an order of spins or orbitals brings, so the crystal may be unstable against one.", "The hull is built from a list of measured and predicted phases of these elements, in the same method. Most of those were relaxed by a learned potential and then loosely by DFT, which in a few left the potential's cell as it was.", "In our tests the cohesive energies of 22 transition metals missed by 0.4 eV per atom on average, and a compound carries its elements' errors in proportion.", "The states at the Fermi level are averaged over about 0.1 eV.", "A label such as Cr1 counts that element's sites, in the structure's order.", "The formation energy is relative to bcc V, antiferromagnetic bcc Cr and ferromagnetic bcc Fe.", "Our list of phases has no other structure of this formula, so none was compared.", "r²SCAN puts the magnetic metals Cr, Fe and Co too low in energy beside many of their compounds, so one that has been made can seem unstable, most of all where that element is among its competing phases. In our tests, the formation energies of CoSb, Co₂P, Zr₂Co, HfCo₂, FeGe, FeSi and Cr₃Si lay about 0.1 to 0.2 eV per atom above measured ones, but those of Pt's alloys with Cr or Fe (CrPt₃, FePt, FePt₃ and Fe₃Pt) lay about as far below.", "r²SCAN can give a metal moments that are too large, or that the real one lacks, and can choose the wrong order.", "r²SCAN's large moments on Cr made several metals' volumes over 5% too large in our tests."], "caution": "Some of these results are doubtful; see the notes after them.", "structure": {"cell": {"a": 5.891, "b": 8.37, "c": 8.387}, "sites": [["V", "2a", 0, 0, 0], ["Cr", "2c", 0.5, 0, 0.5], ["Cr", "2d", 0, 0, 0.5], ["Cr", "4e", 0.25, 0.25, 0], ["Cr", "4f", 0.25, 0.25, 0.5], ["Cr", "8n", 0, 0.2507, 0.251], ["Cr", "8o", 0.2508, 0, 0.2494], ["Fe", "2b", 0.5, 0, 0]], "relaxed_in": "r²SCAN", "before_relaxation": {"source": "a calculated one from the Alexandria database", "space_group": "Cmmm", "cell": {"a": 5.728, "b": 8.069, "c": 8.108}, "sites": [["V", "2a", 0, 0, 0], ["Cr", "2c", 0.5, 0, 0.5], ["Cr", "2d", 0, 0, 0.5], ["Cr", "4e", 0.25, 0.25, 0], ["Cr", "4f", 0.25, 0.25, 0.5], ["Cr", "8n", 0, 0.2521, 0.2489], ["Cr", "8o", 0.2494, 0, 0.2526], ["Fe", "2b", 0.5, 0, 0]]}}, "values": {"formation_energy_eV_per_atom": 0.045, "energy_above_hull_meV_per_atom": 59, "cohesive_energy_eV_per_atom": 3.59, "band_gap_eV": 0.0, "states_at_fermi_level_per_eV_per_atom": 0.26, "unenhanced_sommerfeld_coefficient_mJ_per_K2_per_mol_of_atoms": 0.6, "density_g_per_cm3": 6.7, "volume_Å3_per_atom": 12.92, "magnetic_order": "ferrimagnetic", "kind_of_order_is_decided_in_this_method": false, "net_moment_μB_per_formula_unit": 1.05, "dimensions_of_bonding": 3, "is_polar": false, "nearest_neighbours_Å": {"Cr–Cr": 2.55, "Cr–Fe": 2.56, "V–Cr": 2.56}, "neighbours": {"V": "12 Cr (8 at 2.56 and 4 at 2.97 Å) and 2 Fe at 2.95 Å", "Cr1, Cr2 and Cr4": "14 Cr (8 at 2.56 to 2.57 and 6 at 2.95 to 2.97 Å)", "Cr3": "2 V at 2.56 Å, 2 Fe at 2.56 Å and 10 Cr (4 at 2.57, 2 at 2.95 and 4 at 2.96 Å)", "Cr5": "12 Cr (8 at 2.55 to 2.57 and 4 at 2.95 to 2.96 Å), 1 Fe at 2.96 Å and 1 V at 2.97 Å", "Cr6": "12 Cr (6 at 2.55 to 2.57 and 6 at 2.94 to 2.97 Å), 1 Fe at 2.56 Å and 1 V at 2.56 Å", "Fe": "12 Cr (8 at 2.56 and 4 at 2.96 Å) and 2 V at 2.95 Å"}, "lowest_mixture_of_other_formulas": [{"formula": "Cr", "share_of_atoms": 0.875}, {"formula": "VFe2", "space_group": "I4/mmm", "share_of_atoms": 0.075, "formation_energy_eV_per_atom": -0.127, "structure_is_by_analogy": true}, {"formula": "V3Fe", "space_group": "P4/mmm", "share_of_atoms": 0.05, "formation_energy_eV_per_atom": -0.085, "structure_is_by_analogy": true}], "energy_above_that_mixture_meV_per_atom": 59}, "notes_on_the_results": {"notes": ["The magnetic order is undecided, since the lowest states are too close to rank with confidence."]}, "run_times": {"relaxation_and_ground_state": ["The learned potential PET-OMat, first guess at the structure, which DFT may not use (16 atoms): 9 s on 4 vCPUs (AMD EPYC).", "r²SCAN single point (16 atoms, 48 k-points, spin-polarised): 2.5 min on 4 vCPUs (Intel Xeon).", "r²SCAN single point, 4 runs (16 atoms, 240 k-points, spin-polarised, light settings): 4.5 to 22 min each on 16 vCPUs (Intel Xeon), summing to 44 min.", "r²SCAN single point (16 atoms, 240 k-points, spin-polarised, light settings): 5.3 min on 32 vCPUs (Intel Xeon).", "r²SCAN relaxation, 3 runs (16 atoms, 240 k-points, spin-polarised): from 47 s (5 steps) to 2.1 min (6 steps) on 16 vCPUs (Intel Xeon), summing to 3.6 min.", "r²SCAN single point (16 atoms, 240 k-points, light settings): 30 s on 4 vCPUs (Intel Xeon).", "r²SCAN single point, 87 runs (16 atoms, spin-polarised): from 16 s to 1.8 min (both of those: 240 k-points, light settings) on 16 vCPUs, summing to 55 min.", "r²SCAN single point with band energies (16 atoms, 1,080 k-points, bands at 202 k-points, spin-polarised): 1.9 min on 16 vCPUs (Intel Xeon).", "Together these used 31 vCPU-hours."]}}